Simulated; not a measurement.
{"formula": "HoYGeI2", "space_group": "P3m1", "property": "effective masses", "method": {"name": "r²SCAN+rVV10 without spin–orbit coupling or phonons, as the bare bands' conductivity masses, averaged over each edge's carriers at 300 K", "program": "Our DFT code and BoltzTraP2 26.3.1", "known_error": "We have no test with 4f electrons in the core, and in our tests on two lead chalcogenides, of whose gaps spin–orbit coupling takes much, masses without it were about four times the measured ones or more."}, "notes": ["A carrier's mass is the harmonic mean over directions.", "The distance to the next band is the least at one k-point, among the states within 0.1 eV of the edge.", "Spin–orbit coupling on its heavy atoms can change the masses markedly.", "Real 4f levels, which are left out, can lie within the gap, and then take the place of a band edge.", "Spin–orbit coupling splits a degenerate valence top, and can make the holes' density-of-states mass lighter.", "The remaining notes are on the crystal's structure and ground state.", "Ho is calculated as trivalent, with its 4f electrons held in the core, so their moment and levels are left out. Its PAW file is pslibrary's, regenerated with an added f projector that was set by agreement with VASP.", "With spin–orbit coupling a gap in r²SCAN+rVV10 is usually too narrow, so it needn't be nearer the real one than the gap without.", "The ground state's values with spin–orbit coupling are our DFT code's without it, plus the changes that VASP finds in r²SCAN, since our DFT code can't add it with our PAW files that hold 4f electrons in the core."], "caution": "Some of these results are doubtful; see the notes after them.", "structure": {"cell": {"a": 4.198, "c": 10.562}, "sites": [["Ho", "1a", 0, 0, 0], ["Y", "1b", "1/3", "2/3", 0.2922], ["Ge", "1c", "2/3", "1/3", 0.1445], ["I", "1a", 0, 0, 0.4823], ["I", "1b", "1/3", "2/3", 0.8123]], "relaxed_in": "r²SCAN+rVV10", "starting_structure": "a calculated one from the Open Quantum Materials Database"}, "values": {"electron_mass_mₑ": 0.33, "electron_masses_by_direction_mₑ": {"in the ab plane": 0.24, "along c": 1.3}, "electron_density_of_states_mass_mₑ": 1.1, "effective_density_of_conduction_states_at_300_K_per_cm3": 3.1e+19, "conduction_bottom_at": "M", "distance_to_the_next_conduction_band_eV": 2.49, "hole_mass_mₑ": 0.92, "hole_masses_by_direction_mₑ": {"in the ab plane": 0.64, "along c": 9.4}, "hole_density_of_states_mass_mₑ": 1.9, "effective_density_of_valence_states_at_300_K_per_cm3": 6.6e+19, "valence_top_at": "Γ", "distance_to_the_next_valence_band_eV": 0.0}, "ground_state": {"method": "r²SCAN+rVV10", "program": "our DFT code", "energy_above_hull_meV_per_atom": 2, "magnetic_order_without_4f_moments": "none"}, "notes_on_the_results": {"notes": ["Two bands meet at the valence top, to within 5 meV.", "Spin–orbit coupling, which is left out, may take much of so narrow a gap or invert it, which would make these masses false.", "The remaining notes are on the crystal's structure and ground state.", "The ground state's band edges weren't searched for again with spin–orbit coupling, so its gap with that may be too wide.", "In r²SCAN+rVV10, a gap as narrow as this crystal's is often half the real one, or less."]}, "run_times": {"this_property": ["Our DFT code, r²SCAN+rVV10 single point with band energies, 2 runs (5 atoms, 144 k-points): 24 s (bands at 50 k-points) and 50 s (bands at 169 k-points) on 4 vCPUs (Intel Xeon).", "Our DFT code, r²SCAN+rVV10 single point with band energies, 4 runs (5 atoms, 144 k-points): from 11 s (bands at 320 k-points) to 23 s (bands at 246 k-points) on 16 vCPUs (Intel Xeon), summing to 65 s.", "BoltzTraP2, band interpolation and Boltzmann transport (5 atoms, 3 bands, 673 irreducible k-points): 39 s on 4 vCPUs (AMD EPYC).", "Together these used 25 vCPU-minutes."]}}